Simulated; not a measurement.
{"formula": "PrZnSn", "space_group": "P6_3/mmc", "property": "orbital make-up of the electronic states", "method": {"name": "r²SCAN, with Löwdin's projections of the states", "program": "our DFT code", "known_error": "In our tests on 61 crystals, our DFT code and VASP agreed within 0.05 eV on a centre and 1 point on a share nine times in ten, but another choice of orbitals often changes a share by 10 to 60% of itself, and typically moves a centre by 0.1 eV, or by 0.3 for an early metal's d and 0.7 for a metal's p."}, "notes": ["Our DFT code projects the states on free atoms' orbitals, made orthogonal by Löwdin's method, and our own script averages over energy, so counts and shares are approximate.", "A shell's centre is the mean energy of the middle 80% of its filled states, over all its element's atoms, and its marks are the means around their 10% and 90% points. Its count includes its share of the bonds, so a formally empty shell has one too.", "In our tests against measurement (in arXiv:1505.05245 and arXiv:2007.11150), r²SCAN put the d states of Zn and Cd 1.6 to 3.2 eV too high.", "Energies are from the Fermi level, and states are counted down to −17 eV. A shell may have gaps between its marks, so its centre is a mean and needn't be a level. Weight in a distant band can pull a mark far out, and the centre too.", "Densities of states are of both spins, and are converged to about 5%, except beside narrow peaks and in dips. Those at the Fermi level are averaged over about 0.1 eV, so beside a steep edge they take in its tail.", "The rest of the states lies in shells that aren't named, such as most elements' outer s, or in no orbital, as between the atoms. Most metals' empty p shells aren't projected on, so their neighbours' counts and shares take in part of that weight.", "The d shell of Pr is wide enough to take in part of the neighbours' states, so its weight in the filled states and at the Fermi level can be too high.", "These states are calculated without spin–orbit coupling, which would split Sn 5p.", "The remaining notes are on the crystal's structure and ground state.", "Pr is calculated as trivalent, with its 4f electrons held in the core, so their moment and levels are left out. Its PAW file is pslibrary's, regenerated with an added f projector that was set by agreement with VASP.", "The ground state's values with spin–orbit coupling are our DFT code's without it, plus the changes that VASP finds in r²SCAN, since our DFT code can't add it with our PAW files that hold 4f electrons in the core."], "values": {"filled_shells": {"Pr 5d": {"electrons_per_atom": 2.4, "centre_eV": -2.18, "lower_mark_eV": -6.5, "upper_mark_eV": -0.7}, "Zn 3d": {"electrons_per_atom": 9.9, "centre_eV": -7.66, "lower_mark_eV": -8.0, "upper_mark_eV": -7.4}, "Sn 5s": {"electrons_per_atom": 1.4, "centre_eV": -7.74, "lower_mark_eV": -8.9, "upper_mark_eV": -4.3}, "Sn 5p": {"electrons_per_atom": 3.4, "centre_eV": -2.32, "lower_mark_eV": -5.1, "upper_mark_eV": -1.1}}, "states_at_the_fermi_level_per_eV_per_atom": 0.19, "mean_states_per_eV_per_atom_in_ranges_from_the_fermi_level": {"−1.5 to 0 eV": 0.51, "−0.3 to 0 eV": 0.14, "0 to 0.3 eV": 0.25, "0 to 1.5 eV": 0.37}, "shares_at_the_fermi_level_percent": {"Pr 5d": 67, "Sn 5p": 19, "Sn 5s": 1, "Zn 3d": 1, "the rest": 12}, "states_at_the_fermi_level_per_eV_per_atom_of_its_element": {"Pr 5d": 0.38, "Zn 3d": 0.005, "Sn 5s": 0.005, "Sn 5p": 0.11}}, "structure": {"cell": {"a": 4.542, "c": 16.979}, "sites": [["Pr", "2a", 0, 0, 0], ["Pr", "2b", 0, 0, 0.25], ["Zn", "4f", "1/3", "2/3", 0.1555], ["Sn", "4f", "1/3", "2/3", 0.6169]], "relaxed_in": "r²SCAN", "starting_structure": "a calculated one from the Materials Project"}, "ground_state": {"method": "r²SCAN", "program": "our DFT code", "energy_above_hull_meV_per_atom": 0, "magnetic_order_without_4f_moments": "none"}, "notes_on_the_results": {"notes": ["Within 1.5 eV of the Fermi level the density of states, per eV and atom and averaged over about 0.1 eV, is highest (1.13) at −1.40 eV. It stays above half of that from −2.58 to −0.88 eV, which reaches beyond those 1.5 eV. Within 1.5 eV of the Fermi level it is lowest (0.11) at −0.30 eV."]}, "run_times": {"this_property": ["Our DFT code, r²SCAN single point with density of states (12 atoms, 243 k-points, 1,156-point k-mesh for the density of states): 22 s on 16 vCPUs (AMD EPYC)."]}}